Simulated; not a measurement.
{"material": "SrNi2Ge", "structure_type": "space group P6_3/mmc", "space_group": "P6_3/mmc (194)", "method": "Plane-wave PAW DFT, on a perfect, fully ordered crystal. r²SCAN, PBEsol and RPBE each relaxed it at 0 K within its space group, and searched its primitive cell for a lower electronic or magnetic state. Each keeps its own lattice. The main method is r²SCAN, whose lattice and moments any further method takes, with no such search. Spin–orbit coupling is left out unless it's named. The linearised Boltzmann equation was solved with harmonic phonons and their couplings from density-functional perturbation theory. It leaves out thermal expansion, anharmonicity, defects, and scattering by other electrons or by spins. A mean resistivity is that of the mean conductivity. A mean free path is the Fermi surface's ρλ over the resistivity, unless it's weighted by the current.", "lab_check": "This method missed its lab check. At room temperature the main method differed from the measured phonon-limited resistivities of 10 compounds by a factor of 1.6 on average (7 too low). Studies of one compound can differ by 70%. It differed from 16 less certain values, most of which include defects' resistance, by a factor of 1.9 on average (15 too low).", "conventional_cell_by_method": {"r²SCAN": {"a_A": 4.0962, "c_A": 10.4714}, "PBEsol": {"a_A": 4.0782, "c_A": 10.355}, "RPBE": {"a_A": 4.1803, "c_A": 10.6895}}, "primitive_cell_in_r²SCAN": {"vectors_A": [[4.0962, 0.0, 0.0], [-2.0481, 3.5474, 0.0], [0.0, 0.0, 10.4714]], "fractional_sites": [["Sr", 0.3333, 0.6667, 0.25], ["Sr", 0.6667, 0.3333, 0.75], ["Ni", 0.3333, 0.6667, 0.5324], ["Ni", 0.6667, 0.3333, 0.0324], ["Ni", 0.6667, 0.3333, 0.4676], ["Ni", 0.3333, 0.6667, 0.9676], ["Ge", 0.0, 0.0, 0.0], ["Ge", 0.0, 0.0, 0.5]]}, "by_method": {"r²SCAN": {"resistivity_uohm_cm": {"295 K": {"along a": 7.75, "along c": 118.0, "mean": 11.3}, "373 K": {"along a": 10.0, "along c": 152.0, "mean": 14.5}, "673 K": {"along a": 18.9, "along c": 283.0, "mean": 27.5}}, "at_295_K": {"mean_free_path_nm": {"along a": 9.63, "along c": 7.98}, "current_weighted_mean_free_path_nm": {"along a": 9.84, "along c": 10.3}}, "on_the_0_K_Fermi_surface": {"electron_phonon_coupling": 0.302, "transport_coupling": {"along a": 0.306, "along c": 0.276}, "log_mean_phonon_meV": 14.4, "squared_plasma_energy_eV2": {"along a": 42.0, "along c": 2.68}}}, "PBEsol": {"resistivity_uohm_cm": {"295 K": {"along a": 7.58, "along c": 100.0, "mean": 11.0}, "373 K": {"along a": 9.77, "along c": 128.0, "mean": 14.1}, "673 K": {"along a": 18.6, "along c": 235.0, "mean": 26.9}}, "at_295_K": {"mean_free_path_nm": {"along a": 9.65, "along c": 7.62}, "current_weighted_mean_free_path_nm": {"along a": 9.85, "along c": 9.92}}, "on_the_0_K_Fermi_surface": {"electron_phonon_coupling": 0.296, "transport_coupling": {"along a": 0.292, "along c": 0.275}, "log_mean_phonon_meV": 14.1, "squared_plasma_energy_eV2": {"along a": 41.6, "along c": 3.13}}}, "RPBE": {"resistivity_uohm_cm": {"295 K": {"along a": 8.55, "along c": 110.0, "mean": 12.3}, "373 K": {"along a": 11.0, "along c": 140.0, "mean": 15.9}, "673 K": {"along a": 20.9, "along c": 260.0, "mean": 30.2}}, "at_295_K": {"mean_free_path_nm": {"along a": 9.02, "along c": 7.23}, "current_weighted_mean_free_path_nm": {"along a": 9.23, "along c": 9.55}}, "on_the_0_K_Fermi_surface": {"electron_phonon_coupling": 0.307, "transport_coupling": {"along a": 0.298, "along c": 0.281}, "log_mean_phonon_meV": 13.2, "squared_plasma_energy_eV2": {"along a": 37.7, "along c": 2.96}}}, "r²SCAN with spin–orbit coupling": {"resistivity_uohm_cm": {"295 K": {"along a": 8.06, "along c": 121.0, "mean": 11.7}, "373 K": {"along a": 10.4, "along c": 156.0, "mean": 15.1}, "673 K": {"along a": 19.7, "along c": 292.0, "mean": 28.6}}, "at_295_K": {"mean_free_path_nm": {"along a": 9.4, "along c": 7.72}, "current_weighted_mean_free_path_nm": {"along a": 9.64, "along c": 9.96}}, "on_the_0_K_Fermi_surface": {"electron_phonon_coupling": 0.304, "transport_coupling": {"along a": 0.308, "along c": 0.278}, "log_mean_phonon_meV": 14.5, "squared_plasma_energy_eV2": {"along a": 41.0, "along c": 2.63}}}}, "mean_resistivity_at_295_K": {"range_across_methods_as_percent_of_their_mean": 12.0, "over_copper's_in_the_same_functional": {"r²SCAN": 6.78, "PBEsol": 6.76, "RPBE": 6.62, "r²SCAN with spin–orbit coupling": 7.05}}, "convergence_in_r²SCAN_at_295_K": {"meshes": {"electrons": [16, 16, 6], "phonons": [4, 4, 2], "scattering": [16, 16, 8]}, "compared_with": "only a scattering mesh of half the divisions", "largest_change_of_the_resistivity_along_an_axis_percent": 0.3}, "run_times": ["r²SCAN relaxation of the crystal, with a search for lower electronic states, in the DFT code (8 atoms): 91 s on 32 vCPUs (AMD EPYC).", "PBEsol relaxation of the crystal, with a search for lower electronic states, in the DFT code (8 atoms): 40 s on 32 vCPUs (AMD EPYC).", "RPBE relaxation of the crystal, with a search for lower electronic states, in the DFT code (8 atoms): 80 s on 32 vCPUs (Intel Xeon).", "r²SCAN phonons and phonon-limited resistivity, in the DFT code, 2 runs (8 atoms): 1,119 to 1,380 s each on 32 vCPUs (AMD EPYC, Intel Xeon).", "PBEsol phonons and phonon-limited resistivity, in the DFT code, 2 runs (8 atoms): 883 to 1,025 s each on 32 vCPUs (Intel Xeon).", "RPBE phonons and phonon-limited resistivity, in the DFT code, 2 runs (8 atoms): 476 to 1,094 s each on 32 vCPUs (AMD EPYC, Intel Xeon).", "r²SCAN with spin–orbit coupling phonons and phonon-limited resistivity, in the DFT code, 2 runs (8 atoms): 13,639 to 24,090 s each on 32 vCPUs (Intel Xeon)."]}